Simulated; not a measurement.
{"title": "Selective deposition: a molecule's loss from a full layer of EtOH [ethanol] on bare Co(0001), by H₂O [water]", "notation": "A star marks what is bound to the surface. Where an atom or a bond is called the face's, it may be the layer's.", "scope": "Only a few sorts of loss were searched, and “the by-product” is whatever leaves the layer. The co-reactant has to react within the layer. Any that splits elsewhere on the metal and diffuses in is left out. No other isomer of what leaves was searched.", "series": [{"series": "Selective deposition: a molecule's loss from a layer of EtOH [ethanol] on each surface, by H₂O [water]", "what_changes": "the surface"}, {"series": "Selective deposition: a molecule's loss from a layer of each inhibitor on bare Co(0001), by H₂O [water]", "what_changes": "the inhibitor"}, {"series": "Selective deposition: a molecule's loss from a layer of EtOH [ethanol] on bare Co(0001), by each co-reactant", "what_changes": "the co-reactant"}], "method": {"slab": "The slab was cut from the bulk crystal, with 4 atomic layers. The lowest 2 are held at the bulk's places. Its pattern was then repeated in a wider cell. It carries a layer of C₂H₅O from EtOH, held by O–Co bonds (EtOH → C₂H₅O* + ½ H₂), with 8 in the cell, or 5.4 per nm². Learned potentials proposed that packing, and it's full by our own criterion. For each sort of loss up to three molecules were tried, from the half that the potential finds better held (or the nearest pairs, for a disulfide), and the easiest is given. A weaker one may go sooner, and the last ones later. For this record DFT relaxed all but the 56 held atoms of the slab's 176 (Co₁₁₂C₁₆H₄₀O₈), in a periodic cell of 13.03 by 13.03 Å at 120° (1.47 nm²) that is 27.5 Å high.", "dft": "Plane-wave PAW DFT in our DFT code, with a cutoff of 540 eV (around which the plane waves fade out), a 2×2 mesh of k-points shifted from Γ by 0.5 and 0.5 of a step, Gaussian smearing of 0.2 eV and a dipole correction. Each gas is one molecule in a box, at the same cutoff. Structures were converged on r²SCAN+rVV10's own forces, to 0.03 eV/Å unless a doubt says otherwise, by our optimiser, in which a learned potential only chooses the next point. Each energy is then a single point with a search for lower electronic states, magnetic ones included. That search keeps the slab's magnetic order.", "search_for_poses": "The bound state is the lowest unreacted one that the searches for reactions met, so only places near the reacting sites were tried.", "search_for_reactions": "The sorts of reaction were chosen by rule, from the molecule's groups and the face's sites. Each was searched with the potential PET-MAD (PET-MAD-S 1.6, learned from r²SCAN without spin), with D3(BJ) added, from many docked starts at a few sites of each kind, by climbing from half-made bonds and by driving them. DFT followed the likeliest paths of the likeliest sorts, going by their tops and by how firmly their products are held. A product is its own path's, and a lower one may lie at another site. A saddle has a negative curvature in DFT, and was followed down on both sides. No barrier was searched for between the gas, the bound state and a path's own start. A lower path, or another reaction altogether, may exist.", "warnings": "The optimiser's points go through the program's interface for dynamics, which can warn of a trajectory's energy whenever the search jumps to an unrelated structure. A real change of electronic state at a given structure shows against its single point, and is then listed as a doubt.", "states": "All of these are r²SCAN+rVV10's, unless a key names another method. An atom's number is its place in the cell, and a bonded neighbour is any atom within about 1.3 times the sum of the covalent radii, which at a saddle can be a mere contact. Energies count from the surface before the step, with any arriving gas far away. An imaginary wavenumber is from DFT's curvature along a direction that the optimiser's model gave, so its size is a lower limit. Atoms' moments are Hirshfeld's. Where a molecule has no bound empty level, its LUMO is a state of its box. A d band's centre is taken from 10 eV below the Fermi level to 5 eV above. The dipole is the whole cell's, and is positive where its positive end is on top. Lists of vibrations hold the other atoms still, and so can give a smaller imaginary one. Positions are those of the molecule and the atoms that hold it, with the vacuum along +z."}, "known_errors": ["This method's transition states missed our check against measurements: r²SCAN+rVV10 put 18 of 19, mostly of small molecules on silicon and metals, lower against the gas than experiments do, and was off by 0.38 eV on average (76% of their mean size, or 3.7 decades in a rate at 250 °C), and rev-vdW-DF2 by 0.30 eV (59%). A second check judged r²SCAN+rVV10's mean errors by pass marks that we fixed beforehand. Its measurements are mostly of small molecules, and its desorptions mostly of weakly bound ones, near 200 K. The 55 free-energy barriers to desorption from metals were 22% off, mostly too high, which passes, but is no better than guessing one value for all (rev-vdW-DF2 was 30% off, mostly too low, and misses). Without Au and Ag r²SCAN+rVV10's error is 32%, which would miss. The 31 on bare oxides and graphite were 18% off, which passes (rev-vdW-DF2 was 29% off, and misses). The 20 prefactors of desorption were 1.5 decades off, mostly too high, which only just passes, but is no better than guessing one value for all. The 16 free-energy barriers to a first reaction on metals were 26% off, mostly too low, which misses (rev-vdW-DF2 was 26% off, mostly too low, and misses). The 14 free-energy barriers to a layer's decomposition on metals were 51% off, mostly too high, which misses, and is no better than guessing one value for all (rev-vdW-DF2 was 50% off, and misses). The worst was four times too high, in a perfect layer that left its fragments no free site, and 3 more layers gave no value. The 10 chances that a precursor reacts at a collision were 4.2 decades off, too high in 8, which misses, and is no better than guessing one value for all (rev-vdW-DF2 was 4.0 decades off, too high in 8, and misses). About half of those references are our estimates from the dose that saturates a face, whereas the calculation is for its best site. The 12 chances that H₂ or CH₄ reacts at a collision with a metal were 1.6 decades off, too high in 12, which passes (rev-vdW-DF2 was 1.0 decades off, too high in 10, and passes). The 43 full layers' densities were 27% off, which misses. On metals the outcome was right for 42 of 43 molecules that react on heating, and 18 of 27 that leave whole, which misses. Another 5 of its slowest cases hadn't ended. No rate was checked for a precursor of Mo, Ru or Hf, on a native oxide, or for any precursor on a layer.", "Four cases with cobalt's spin, three of them on its oxide, were repeated in VASP as r²SCAN+rVV10 single points. Of their 14 energies, 12 agree within 0.03 eV (by 1% of their mean size, on average). The other two are 0.4 and 1.1 eV higher in VASP (32% and 24%), which kept another spin in the first, and probably another electronic state in the second. Two repeats on the metal didn't finish.", "Outside the rates, energies are electronic ones, extrapolated to no smearing, with no zero-point, thermal or entropy terms and no spin–orbit coupling. They hold for this slab and coverage, and the slab's size wasn't varied for this case.", "The layer is one small, perfect patch, and its neighbours' rearranging adds noise to every energy. A molecule beside a gap, a step or an earlier loss may go much sooner. One that has made further bonds to the face or to its neighbours, which this layer leaves out, may go much later.", "These are calculated steps on ideal slabs, and no forecast of whether or where a film grows, even where the methods agree. A rule that we built on such steps called 22 of 50 published cases of selective deposition rightly (44%), where always saying “no selectivity” gets 25."], "doubts": ["Some of these results are doubtful; see the notes after them."], "binding": {"value": {"quantity": "adsorption energy, which is negative where it binds. With its sign turned it's the barrier to desorption, if none lies in the way of adsorption", "eV": {"r²SCAN+rVV10": 0.0, "optB88-vdW": 0.05, "rev-vdW-DF2": 0.08, "RPBE": 0.71}, "agreement": "The slab's 3 methods with dispersion span 0.08 eV."}, "held_by": "1 bond between its O and the face's Co and 2 hydrogen bonds between its H and the face's O", "shortest_distances_Å": {"its O to the face's Co": 2.12, "its H to the face's O": 1.47}, "its_most_stretched_bond": "O–H, by 7%", "states": {"the surface alone": {"bonded_neighbours_Å": {"Co93": "O155 1.99, 9 Co at 2.38 to 2.55", "O155": "C154 1.42, Co93 1.99, Co97 1.99, Co92 2.00"}, "bader_charges_e": {"Co93": 0.19, "O155": -1.19}, "moments_muB": {"cell": 202.62, "Co93": 1.85, "O155": 0.1}, "work_function_eV": 2.88, "d_band_centres_from_the_fermi_level_eV": {"Co93": -1.89}, "cell's_moment_by_method_muB": {"r²SCAN+rVV10": 202.6, "rev-vdW-DF2": 187.5, "optB88-vdW": 186.6, "RPBE": 189.8}, "dipole_e_Å": 1.84}, "the free molecule": {"bonded_neighbours_Å": {"O177": "H178 0.96, H179 0.96", "H178": "O177 0.96"}, "bader_charges_e": {"O177": -1.13, "H178": 0.57}, "homo_lumo_gap_eV": {"r²SCAN+rVV10": 7.22}}, "the bound molecule": {"bonded_neighbours_Å": {"Co93": "O177 2.12, 9 Co at 2.36 to 2.58", "O155": "C154 1.42, Co97 2.03, Co92 2.04", "O177": "H179 0.97, H178 1.02, Co93 2.12", "H178": "O177 1.02"}, "bader_charges_e": {"Co93": 0.17, "O155": -1.19, "O177": -1.24, "H178": 0.64, "sum over the atoms from the gas": 0.0}, "moments_muB": {"cell": 202.53, "Co93": 1.79, "O155": 0.05, "O177": 0.01, "H178": 0.0}, "work_function_eV": 2.95, "dipole_e_Å": 1.79}}, "vibrations": {"method": "r²SCAN+rVV10, harmonic, with imaginary wavenumbers written as negative", "moving_atoms": "H2O3", "zero_point_energy_less_the_reactants_eV": 0.09, "wavenumbers_per_cm": [3599, 2599, 1580, 1113, 774, 754, 744, 588, 473, 408, 385, 318, 251, 243, 190]}, "positions_Å": "Co92 7.01 9.91 12.07; Co93 7.37 12.43 11.98; Co97 9.32 10.74 12.10; C154 8.38 9.49 14.81; O155 8.14 10.35 13.71; O177 7.24 12.61 14.09; H178 7.64 11.67 14.14; H179 8.00 13.23 14.13"}, "reactions": [{"sort": "the group's replacement by the co-reactant", "equation": "C₂H₅O* + H₂O → EtOH + OH*", "reacting_bonds": {"where_the_path's_search_began": "at a Co atom bonded to nine Co and one O, for the first molecule that was tried", "bonds_to_form": ["H178–O155"], "bonds_to_break": ["O177–H178"], "pairs_that_the_search_drew_together": ["O177–Co93"], "bonds_free_to_break_or_stay": ["O155–Co92", "O155–Co93", "O155–Co97"]}, "outcome": "Two saddles were found on the path.", "values": [{"quantity": "barrier, from the bound molecule to the highest saddle", "eV": {"r²SCAN+rVV10": 0.22, "optB88-vdW": 0.17, "rev-vdW-DF2": 0.18, "RPBE": 0.14}, "agreement": "The slab's 3 methods with dispersion span 0.05 eV, or 23% of r²SCAN+rVV10's value."}, {"quantity": "energy of the highest saddle, from the reactants apart", "eV": {"r²SCAN+rVV10": 0.21, "optB88-vdW": 0.21, "rev-vdW-DF2": 0.25, "RPBE": 0.85}}, {"quantity": "reaction energy with all the products on the surface, from the reactants apart", "eV": {"r²SCAN+rVV10": 0.01, "optB88-vdW": 0.09, "rev-vdW-DF2": 0.16, "RPBE": 0.71}, "agreement": "The slab's 3 methods with dispersion agree on the sign, and span 0.15 eV."}, {"quantity": "reaction energy with the by-product in the gas, from the reactants apart", "eV": {"r²SCAN+rVV10": 0.45, "optB88-vdW": 0.64, "rev-vdW-DF2": 0.55, "RPBE": 0.0}}, {"quantity": "desorption energy of the by-product, which includes the surface's relaxation afterwards, with no barrier searched for", "eV": {"r²SCAN+rVV10": 0.44, "optB88-vdW": 0.55, "rev-vdW-DF2": 0.4, "RPBE": -0.71}}], "states": [{"state": "the path's start", "is": "a minimum", "energy_eV": 0.0, "lengths_Å": {"H178–O155": 1.47, "O177–H178": 1.02, "O177–Co93": 2.12, "O155–Co92": 2.04, "O155–Co93": 2.81, "O155–Co97": 2.03}, "bonded_neighbours_Å": {"Co92": "O155 2.04, 9 Co at 2.38 to 2.54", "Co93": "O177 2.12, 9 Co at 2.36 to 2.58", "Co97": "O155 2.03, 9 Co at 2.40 to 2.58", "O155": "C154 1.42, Co97 2.03, Co92 2.04", "O177": "H179 0.97, H178 1.02, Co93 2.12", "H178": "O177 1.02"}, "bader_charges_e": {"Co92": 0.18, "Co93": 0.17, "Co97": 0.19, "O155": -1.19, "O177": -1.24, "H178": 0.64, "sum over the atoms from the gas": 0.0}, "moments_muB": {"cell": 202.53, "Co92": 1.83, "Co93": 1.79, "Co97": 1.85, "O155": 0.05, "O177": 0.01, "H178": 0.0}, "work_function_eV": 2.95, "dipole_e_Å": 1.79}, {"state": "saddle 1", "is": "a saddle", "energy_eV": 0.21, "lengths_Å": {"H178–O155": 1.39, "O177–H178": 1.05, "O177–Co93": 2.08, "O155–Co92": 2.7, "O155–Co93": 2.99, "O155–Co97": 1.94}, "angles_deg": {"O177–H178–O155": 164, "Co92–O155–H178": 88, "Co93–O155–H178": 51, "Co97–O155–H178": 106}, "imaginary_wavenumber_per_cm": 111, "bonded_neighbours_Å": {"Co92": "9 Co at 2.37 to 2.49", "Co93": "O177 2.08, 9 Co at 2.38 to 2.58", "Co97": "O155 1.94, 9 Co at 2.42 to 2.62", "O155": "C154 1.41, Co97 1.94", "O177": "H179 0.97, H178 1.05, Co93 2.08", "H178": "O177 1.05"}, "bader_charges_e": {"Co92": 0.05, "Co93": 0.17, "Co97": 0.27, "O155": -1.18, "O177": -1.24, "H178": 0.64}, "moments_muB": {"cell": 202.64, "Co92": 1.86, "Co93": 1.79, "Co97": 1.91, "O155": 0.07, "O177": 0.01, "H178": 0.0}, "work_function_eV": 3.0, "dipole_e_Å": 1.75}, {"state": "intermediate 1", "is": "a minimum", "energy_eV": 0.17, "lengths_Å": {"H178–O155": 1.42, "O177–H178": 1.05, "O177–Co93": 2.08, "O155–Co92": 3.19, "O155–Co93": 3.16, "O155–Co97": 1.92}}, {"state": "saddle 2", "is": "a saddle", "energy_eV": 0.19, "lengths_Å": {"H178–O155": 1.2, "O177–H178": 1.19, "O177–Co93": 2.01, "O155–Co92": 3.19, "O155–Co93": 3.11, "O155–Co97": 1.99}, "angles_deg": {"O177–H178–O155": 168, "Co92–O155–H178": 76, "Co93–O155–H178": 46, "Co97–O155–H178": 100}, "imaginary_wavenumber_per_cm": 409, "bonded_neighbours_Å": {"Co92": "9 Co at 2.35 to 2.49", "Co93": "O177 2.01, 9 Co at 2.38 to 2.56", "Co97": "O155 1.99, 9 Co at 2.43 to 2.63", "O155": "H178 1.20, C154 1.42, Co97 1.99", "O177": "H179 0.96, H178 1.19, Co93 2.01", "H178": "O177 1.19, O155 1.20"}, "bader_charges_e": {"Co92": 0.01, "Co93": 0.2, "Co97": 0.26, "O155": -1.18, "O177": -1.21, "H178": 0.63}, "moments_muB": {"cell": 202.63, "Co92": 1.85, "Co93": 1.8, "Co97": 1.91, "O155": 0.04, "O177": 0.02, "H178": 0.0}, "work_function_eV": 3.01, "dipole_e_Å": 1.74}, {"state": "the path's end", "is": "a minimum", "energy_eV": 0.01, "lengths_Å": {"H178–O155": 0.99, "O177–H178": 1.69, "O177–Co93": 1.97, "O155–Co92": 3.18, "O155–Co93": 3.06, "O155–Co97": 2.26}, "bonded_neighbours_Å": {"Co92": "9 Co at 2.33 to 2.50", "Co93": "O177 1.97, 9 Co at 2.35 to 2.53", "Co97": "9 Co at 2.43 to 2.54", "O155": "H178 0.99, C154 1.44", "O177": "H179 0.97, Co93 1.97, Co112 2.15", "H178": "O155 0.99"}, "bader_charges_e": {"Co92": 0.0, "Co93": 0.2, "Co97": 0.17, "O155": -1.18, "O177": -1.18, "H178": 0.63}, "moments_muB": {"cell": 202.7, "Co92": 1.84, "Co93": 1.83, "Co97": 1.86, "O155": 0.01, "O177": 0.09, "H178": 0.0}, "work_function_eV": 2.9, "dipole_e_Å": 1.83, "other_bonds_since_the_reactants": "Co112–O177 formed"}, {"state": "the surface after the step", "is": "a minimum", "lengths_Å": {"O177–Co93": 1.95}, "bonded_neighbours_Å": {"Co92": "9 Co at 2.35 to 2.46", "Co93": "O177 1.95, 9 Co at 2.37 to 2.59", "Co97": "9 Co at 2.37 to 2.48", "O177": "H179 0.96, Co93 1.95, Co89 2.02, Co112 2.06"}, "bader_charges_e": {"Co92": -0.03, "Co93": 0.2, "Co97": -0.04, "O177": -1.23}, "moments_muB": {"cell": 202.82, "Co92": 1.83, "Co93": 1.85, "Co97": 1.83, "O177": 0.1}, "work_function_eV": 2.95, "cell's_moment_by_method_muB": {"r²SCAN+rVV10": 202.8, "rev-vdW-DF2": 187.7, "optB88-vdW": 186.8, "RPBE": 190.0}, "dipole_e_Å": 1.79, "other_bonds_since_the_reactants": "Co89–O177 and Co112–O177 formed"}, {"state": "the leaving gas", "is": "a molecule of C₂H₆O", "lengths_Å": {"H178–O155": 0.96}, "bonded_neighbours_Å": {"O155": "H178 0.96, C154 1.43", "H178": "O155 0.96"}, "bader_charges_e": {"O155": -1.11, "H178": 0.56}, "homo_lumo_gap_eV": {"r²SCAN+rVV10": 6.34}}], "vibrations_at_its_top": {"method": "r²SCAN+rVV10, harmonic, with imaginary wavenumbers written as negative", "moving_atoms": "C2H7Co2O3", "zero_point_energy_less_the_reactants_eV": 0.05, "wavenumbers_per_cm": [3687, 3086, 3063, 2984, 2971, 2911, 2099, 1594, 1489, 1471, 1466, 1384, 1370, 1303, 1221, 1156, 1116, 1059, 907, 823, 749, 720, 580, 498, 413, 406, 333, 327, 300, 268, 235, 212, 202, 189, 181, 174, 162, 136, 127, 114, 94, -111]}, "positions_Å": {"saddle 1": "Co92 7.01 9.93 11.96; Co93 7.37 12.39 12.00; Co97 9.32 10.70 12.22; C153 7.07 9.44 15.48; C154 8.50 9.57 14.99; O155 8.62 10.58 14.03; H156 6.42 9.13 14.66; H157 6.71 10.40 15.86; H158 7.01 8.70 16.29; H159 9.15 9.80 15.84; H160 8.85 8.62 14.57; O177 7.22 12.56 14.07; H178 7.82 11.71 14.22; H179 7.81 13.32 14.16", "the surface after the step": "Co89 5.64 14.02 12.02; Co92 7.01 9.91 11.92; Co93 7.54 12.30 11.99; Co97 9.33 10.75 11.94; Co112 5.16 11.49 12.12; O177 6.24 12.67 13.40; H179 6.45 12.47 14.32"}}], "rates": {"about": "Rates are by transition-state theory, from each named method's energies on r²SCAN+rVV10's structures, with a value for each temperature. The spread is the range of the methods' logarithms. rev-vdW-DF2 and optB88-vdW are close kin, so their agreement shows little. Gases are ideal, with their translation, rigid rotation, symmetry number and spin. Calculated vibrations are r²SCAN+rVV10's harmonic ones, of the whole molecule and of the surface's light atoms that it engages. A small imaginary one counts as real, and any under 50 cm⁻¹ is raised to that. Every site is taken to cover 0.2 nm², to match the calculated one, to ignore its neighbours and to trap each molecule that strikes it while it's empty. Desorption follows from that by detailed balance. “At once” marks a constant over kT/h, about 10¹³ s⁻¹, where this theory fails and no spread is given. A reaction's rate is how fast an unreacted site is converted for good, if that were its only reaction. A layer's group that leaves as a molecule counts as lost only once it's in the gas. The rate includes the wait for a molecule, so it can't exceed the collisions, and methods that all reach that limit may still differ on the barrier. Tunnelling, other conformers and a weakly bound molecule's free gliding are left out, so the spread isn't the whole error. These are single steps on an ideal face, and not rates of growth.", "celsius": [150, 250, 350, 450], "gas_pressure_Pa": 10, "log10_collisions_with_a_site_per_second": [4.8, 4.7, 4.7, 4.7], "the_whole_molecule": {"vibrations": "calculated", "entropy_of_adsorption_J_per_mol_K_at_250_C_and_1_bar": -158, "desorption": {"log10_rate_constant_per_second": {"r²SCAN+rVV10": ["at once", "at once", "at once", "at once"], "rev-vdW-DF2": ["at once", "at once", "at once", "at once"], "optB88-vdW": ["at once", "at once", "at once", "at once"]}}, "log10_share_of_sites_taken_if_it_did_not_react": {"r²SCAN+rVV10": [-12.8, -12.7, -12.6, -12.6], "rev-vdW-DF2": [-13.7, -13.5, -13.3, -13.1], "optB88-vdW": [-13.4, -13.2, -13.0, -12.9], "spread": [0.9, 0.8, 0.7, 0.5]}}, "reactions": [{"equation": "C₂H₅O* + H₂O → EtOH + OH*", "vibrations": "calculated", "over_its_transition_state_from_the_bound_molecule": {"log10_prefactor_per_second_at_250_C": 12.8, "arrhenius_activation_energy_eV_at_250_C": {"r²SCAN+rVV10": 0.19, "rev-vdW-DF2": 0.15, "optB88-vdW": 0.14}, "log10_rate_constant_per_second": {"r²SCAN+rVV10": [10.5, 11.0, 11.2, 11.5], "rev-vdW-DF2": [11.0, 11.3, 11.5, 11.7], "optB88-vdW": [11.1, 11.4, 11.7, 11.8], "spread": [0.6, 0.4, 0.5, 0.3]}}, "log10_reverse_rate_constant_per_second": {"r²SCAN+rVV10": [10.4, 10.8, 11.0, 11.2], "rev-vdW-DF2": [11.6, 11.8, 11.8, 11.9], "optB88-vdW": [11.4, 11.5, 11.6, 11.7], "spread": [1.2, 1.0, 0.8, 0.7]}, "desorption_of_its_by_product": {"log10_rate_constant_per_second": {"r²SCAN+rVV10": ["at once", "at once", "at once", "at once"], "rev-vdW-DF2": ["at once", "at once", "at once", "at once"], "optB88-vdW": [12.1, "at once", "at once", "at once"]}}, "log10_chance_that_a_colliding_molecule_reacts_before_it_leaves": {"r²SCAN+rVV10": [-7.1, -6.5, -6.1, -5.8], "rev-vdW-DF2": [-7.6, -6.9, -6.4, -6.1], "optB88-vdW": [-7.1, -6.5, -6.1, -5.8], "spread": [0.5, 0.4, 0.3, 0.3]}, "log10_rate_per_site_per_second": {"r²SCAN+rVV10": [-2.3, -1.8, -1.4, -1.1], "rev-vdW-DF2": [-2.8, -2.2, -1.7, -1.4], "optB88-vdW": [-2.3, -1.8, -1.4, -1.1], "spread": [0.5, 0.4, 0.3, 0.3]}}]}, "notes_on_the_results": {"doubts": ["The layer is crowded, in that its weakest molecule gains 0.6 eV less than a lone one in r²SCAN+rVV10. Any one molecule's loss can relieve that, so a fast loss may only thin the layer.", "The face has rearranged under the bound molecule, in that 1 of its Co–O bonds parted. The binding includes that, and no barrier to it was searched for."]}, "run_times": ["r²SCAN+rVV10 relaxation in our DFT code, with the learned potential PET-MAD choosing the steps, 5 runs (170 to 179 atoms): 1,053 to 3,566 s each on 32 vCPUs (AMD EPYC, Intel Xeon).", "r²SCAN+rVV10 single point in our DFT code, with a search for lower electronic states, 10 runs (170 to 179 atoms): 585 to 1,699 s each on 32 vCPUs (Intel Xeon).", "r²SCAN+rVV10 relaxation of a molecule in our DFT code, with the learned potential PET-MAD choosing the steps, 2 runs (3 to 9 atoms): 14 to 20 s each on 8 vCPUs (AMD EPYC).", "r²SCAN+rVV10 single point of a molecule in our DFT code, with a search for lower electronic states, 2 runs (3 to 9 atoms): 15 to 21 s each on 8 vCPUs (AMD EPYC).", "search for the step's paths with the learned potential PET-MAD and D3(BJ) (179 atoms): 7,897 s on 32 vCPUs (AMD EPYC).", "r²SCAN+rVV10 search for saddles and their ends in our DFT code, with the learned potential PET-MAD choosing the steps (179 atoms): 42,346 s on 32 vCPUs (Intel Xeon).", "anneals by molecular dynamics, and relaxations with a learned potential, and not DFT (170 atoms): 24 s on one shared H100.", "rev-vdW-DF2 single point of a molecule in our DFT code, with a search for lower electronic states, 2 runs (3 to 9 atoms): 9 to 23 s each on 8 vCPUs (AMD EPYC, Intel Xeon).", "optB88-vdW single point of a molecule in our DFT code, with a search for lower electronic states, 2 runs (3 to 9 atoms): 16 to 23 s each on 8 vCPUs (AMD EPYC, Intel Xeon).", "RPBE single point of a molecule in our DFT code, with a search for lower electronic states, 2 runs (3 to 9 atoms): 6 to 13 s each on 8 vCPUs (AMD EPYC, Intel Xeon).", "rev-vdW-DF2 single point in our DFT code, with a search for lower electronic states (176 atoms): 320 s on 32 vCPUs (Intel Xeon).", "optB88-vdW single point in our DFT code, with a search for lower electronic states (176 atoms): 739 s on 32 vCPUs (Intel Xeon).", "RPBE single point in our DFT code, with a search for lower electronic states (176 atoms): 818 s on 32 vCPUs (Intel Xeon).", "rev-vdW-DF2 single points on 5 structures in our DFT code, with a search for lower electronic states (179 atoms): 3,352 s on 32 vCPUs (Intel Xeon).", "optB88-vdW single points on 5 structures in our DFT code, with a search for lower electronic states (179 atoms): 3,826 s on 32 vCPUs (Intel Xeon).", "RPBE single points on 5 structures in our DFT code, with a search for lower electronic states (179 atoms): 3,766 s on 32 vCPUs (Intel Xeon).", "r²SCAN+rVV10 force constants by finite differences in our DFT code, 7 runs (170 to 179 atoms): 1,465 to 15,983 s each on 32 vCPUs (AMD EPYC, Intel Xeon).", "r²SCAN+rVV10 force constants by finite differences in our DFT code, 2 runs (3 to 9 atoms): 57 to 330 s each on 8 vCPUs (AMD EPYC, Intel Xeon)."]}